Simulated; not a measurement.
{"formula": "CrSbO4", "space_group": "P2_1/c", "property": "band gap", "method": {"name": "HSE06, without phonons or spin–orbit coupling, but for the values that name the coupling", "program": "dft", "known_error": "In our tests on 44 magnetic insulators of 3d metals, HSE06 missed the measured gap, mostly an edge of absorption, by 0.7 eV on average, and was usually too wide."}, "notes": ["Whether the gap is direct is judged in the zone of the magnetic cell, which is twice as large as the crystal's primitive cell and folds its bands.", "Excitations within a partly filled d shell can absorb light far below this gap.", "That is with the moments along c, and is only an estimate, since a magnet's band edges may be other states in the two methods.", "The remaining notes are on the crystal's structure and ground state.", "r²SCAN+U can choose the wrong magnetic order, or give one to a crystal that really has none."], "values": {"band_gap_eV": 3.66, "gap_type": "indirect", "least_direct_gap_eV": 3.98, "band_gap_with_spin_orbit_eV": 3.66, "sizes_of_the_largest_moments_within_atomic_spheres_μB": {"Cr": 2.46}}, "structure": {"cell": {"a": 5.512, "b": 4.615, "c": 5.563, "beta": 112.89}, "sites": [["Cr", "2a", 0, 0, 0], ["Sb", "2d", 0.5, 0, 0.5], ["O", "4e", 0.158, 0.1936, 0.3487], ["O", "4e", 0.3467, 0.6976, 0.6551]], "relaxed_in": "r²SCAN+U (U = 1 eV on Cr)", "starting_structure": "a calculated one from the Alexandria database"}, "ground_state": {"method": "r²SCAN+U", "program": "dft", "energy_above_hull_meV_per_atom": 0, "band_gap_eV": 2.41, "band_gap_with_spin_orbit_eV": 2.41, "magnetic_order": "antiferromagnetic"}, "notes_on_the_results": {"notes": ["Spin–orbit coupling doesn't change the gap in r²SCAN+U on this structure, and so is taken not to change HSE06's."]}, "run_times": {"this_property": ["HSE06 single point with band energies (24 atoms, 32 k-points, bands at 7 k-points, spin-polarised): 44 s on 16 vCPUs (AMD EPYC)."]}}